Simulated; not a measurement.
{"formula": "MgTe", "space_group": "F-43m", "property": "large polarons", "method": {"name": "r²SCAN+rVV10, by Fröhlich's model and Feynman's solution of it, from the band masses, the Born charges and the vibrations at Γ, with the response to a field in r²SCAN", "program": "dft", "known_error": "In our tests on six simple semiconductors and halides, the electrons' coupling lay within 20% of the value that follows from measurements in five (listed by Devreese, arXiv:cond-mat/0004497) and was half of it in CuCl (whose measured phonon we took from memory), and holes, edges of d or f bands and compounds of Pb, Bi or Po weren't tested."}, "notes": ["Spin–orbit coupling is left out. Where the edge is made of the p, d or f levels of Te, it can change a mass severalfold, and the other values change with the mass.", "Masses are in electron masses, at the polar phonons' energy from each band edge, and α is the Fröhlich coupling. The model leaves out short-range forces, which can trap a carrier whatever its α.", "The remaining notes are on the crystal's structure and ground state.", "The gap in r²SCAN+rVV10 is typically 20 to 30% too narrow, by our tests.", "With spin–orbit coupling a gap in r²SCAN+rVV10 is usually too narrow, so it needn't be nearer the real one than the gap without."], "structure": {"cell": {"a": 6.441}, "sites": [["Mg", "4a", 0, 0, 0], ["Te", "4c", 0.25, 0.25, 0.25]], "relaxed_in": "r²SCAN+rVV10", "starting_structure": "a calculated one from the Open Quantum Materials Database"}, "values": {"electron_frohlich_coupling": null, "electron_polaron_binding_meV": null, "electron_polaron_mass_m_e": null, "hole_frohlich_coupling": 1.26, "hole_polaron_binding_meV": 46, "hole_polaron_mass_m_e": 1.3, "mean_longitudinal_polar_phonon_meV": 36}, "ground_state": {"method": "r²SCAN+rVV10", "program": "dft", "energy_above_hull_meV_per_atom": 0, "magnetic_order": "none"}, "notes_on_the_results": {"notes": ["ε∞ is 4.96 and ε₀ is 7.20, and 1/ε∞ − 1/ε₀, as a mean over directions, is 0.0626. The longitudinal polar modes that screen most lie at about 36 meV.", "Electrons, at Γ: the conductivity mass is 0.19, and α uses ⟨√m⟩² = 0.19. Summed over the polar modes, α is 0.53, and with a mean phonon of 36 meV the length √(ħ/2mω) is 23.5 Å. The polaron is bound by 19.3 meV, and its mass is 0.21. None of these numbers for the electrons counts as a value, since in r²SCAN+rVV10 another valley, or a flat stretch of the band, lies within 0.05 eV of their edge, and the model leaves that out.", "Holes, at Γ: the conductivity mass is 1.0, and α uses ⟨√m⟩² = 1.1, over 3 bands. Summed over the polar modes, α is 1.26, and with a mean phonon of 36 meV the length √(ħ/2mω) is 9.9 Å. The polaron is bound by 46.2 meV, and its mass is 1.3. With the band's anisotropy, the coupling is taken to add to the polaron's mass as α = 1.41 would in a round band. By direction and band, the masses run from about 0.18 to 5.4 or more, so one mass stands for them only roughly."]}, "run_times": {"this_property": ["r²SCAN+rVV10 finite-difference Γ-point phonons with their ground state (2 atoms, 5×5×5 k-mesh): 18 s on 4 vCPUs (AMD EPYC).", "r²SCAN DFPT permittivity and Born charges with their ground state (2 atoms, 5×5×5 k-mesh, 6×6×6 k-mesh for the field's response in a reduced basis): 33 s on 4 vCPUs (Intel Xeon).", "r²SCAN+rVV10 single point with band energies, 3 runs (2 atoms, 5×5×5 k-mesh): from 3 s (bands at 49 k-points) to 3 s (bands at 9 k-points) on 4 vCPUs (AMD EPYC), summing to 9 s.", "Together these used 4.0 vCPU-minutes."]}}